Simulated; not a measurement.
{"formula": "ScPdGe", "space_group": "Pnma", "property": "Bader charges", "method": {"name": "r²SCAN, with Bader's analysis of the density", "program": "our DFT code", "known_error": "In our tests on over 100 crystals, our DFT code's and VASP's mean charges of an element differed by 0.01 e in the median, and by about 0.3 e at most, in perchlorates, where our DFT code's match a calculation with all the electrons."}, "notes": ["A Bader charge is not an oxidation state: in a salt it's usually smaller, and in an alloy it also counts how the atoms share the space.", "Our own script averages the atoms' charges, and gives any maximum of the density on a bond between two like atoms of a non-metal or metalloid to those atoms.", "Electrons between the atoms, as in an electride, count as an atom's unless the density has a maximum there."], "values": {"mean_charges_e": {"Sc": 1.61, "Pd": -0.96, "Ge": -0.66}, "mean_basin_volumes_Å3": {"Sc": 11.3, "Pd": 20.8, "Ge": 19.7}}, "structure": {"cell": {"a": 6.61, "b": 4.102, "c": 7.626}, "sites": [["Sc", "4c", 0.015, 0.25, 0.1948], ["Pd", "4c", 0.168, 0.25, 0.5721], ["Ge", "4c", 0.2732, 0.25, 0.8905]], "relaxed_in": "r²SCAN", "starting_structure": "a calculated one from the Alexandria database"}, "ground_state": {"method": "r²SCAN", "program": "our DFT code", "energy_above_hull_meV_per_atom": 15, "magnetic_order": "none"}, "notes_on_the_results": {"notes": ["The remaining notes are on the crystal's structure and ground state.", "The crystal lies 15 meV per atom above another structure of this formula, one from the Materials Project in space group P-62m."]}, "run_times": {"this_property": ["Our DFT code, r²SCAN single point with Bader charges (12 atoms, 450 k-points): 14 s on 16 vCPUs (AMD EPYC)."]}}